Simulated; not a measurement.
{"formula": "Ba2PCl", "space_group": "R-3m", "property": "effective masses", "method": {"name": "r²SCAN+rVV10 without spin–orbit coupling or phonons, as the bare bands' conductivity masses, averaged over each edge's carriers at 300 K", "program": "The DFT code and BoltzTraP2 26.3.1", "known_error": "We have no test on bands as narrow as its holes', whose masses depend strongly on the functional, and whose real carriers often hop as small polarons, while in our tests the electrons' masses of 12 semiconductors were 8% off HSE06's."}, "notes": ["A carrier's mass is the harmonic mean over directions.", "The distance to the next band is the least at one k-point, among the states within 0.1 eV of the edge.", "Coordinates of k are in the reciprocal axes of the conventional cell.", "The remaining notes are on the crystal's structure and ground state.", "The gap in r²SCAN+rVV10 is typically 20 to 30% too narrow, by our tests."], "structure": {"cell": {"a": 4.644, "c": 22.351}, "sites": [["Ba", "6c", 0, 0, 0.2579], ["P", "3a", 0, 0, 0], ["Cl", "3b", 0, 0, 0.5]], "relaxed_in": "r²SCAN+rVV10", "starting_structure": "a measured one from the Crystallography Open Database"}, "values": {"electron_mass_mₑ": 0.48, "electron_masses_by_direction_mₑ": {"in the ab plane": 0.49, "along c": 0.46}, "electron_density_of_states_mass_mₑ": 1.1, "effective_density_of_conduction_states_at_300_K_per_cm3": 3e+19, "conduction_bottom_at": "zone-boundary point k = (0, 0.5, 1)", "distance_to_the_next_conduction_band_eV": 2.29, "hole_mass_mₑ": 3.8, "hole_masses_by_direction_mₑ": {"in the ab plane": 2.8, "along c": 11}, "hole_density_of_states_mass_mₑ": 11, "effective_density_of_valence_states_at_300_K_per_cm3": 8.9e+20, "valence_top_at": "zone-boundary point k = (0, 0.5, 1)", "distance_to_the_next_valence_band_eV": 0.0}, "ground_state": {"method": "r²SCAN+rVV10", "program": "dft", "energy_above_hull_meV_per_atom": 0, "magnetic_order": "none"}, "run_times": {"this_property": ["r²SCAN+rVV10 single point with band energies, 5 runs (4 atoms, 64 k-points): from 5 s (bands at 1 k-point) to 16 s (bands at 276 k-points) on 4 vCPUs (AMD EPYC), summing to 45 s.", "r²SCAN+rVV10 single point with band energies, 2 runs (4 atoms, 64 k-points, bands at 320 k-points): 6 s each on 16 vCPUs (AMD EPYC).", "BoltzTraP2, band interpolation and Boltzmann transport (4 atoms, 4 bands, 668 irreducible k-points): 25 s on 4 vCPUs (AMD EPYC).", "Together these used 7.9 vCPU-minutes."]}}